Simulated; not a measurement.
{"series": "Knocking atoms off a rearranged form of amorphous Si₃N₄ with NH₂ and NH, then modified (added HF: 4 in the cell, or 3.4 per nm²), along the normal", "what_changes": "the kicked atoms", "about": "These values are gathered from the members' own records, and the series may have further members that aren't given here. A pair of members is compared in the methods that have both. The methods disagree on it if two put it in opposite orders, each by more than any stated margin, and it's otherwise too close to tell if one is within that margin. Signs are counted likewise. A percentage is null where the mean size is within the margin. Agreement between methods doesn't show that they're right.", "quantities": [{"quantity": "the least kick that takes it off, in eV", "methods_and_checks": ["Molecular dynamics in r²SCAN in VASP, on few k-points, with each threshold found to within 3%. Where surfaces are compared, each has one site, chosen for its few bonds to the host, and beside a foreign atom if any is. It needn't be the easiest site. A group's atoms all get the same velocity, and the threshold for a recoil of just one of them could be quite different. A sample was searched again in other functionals. Three thresholds in r²SCAN were checked against electron-beam damage. A threshold's largest part is the energy to free an atom, which was checked by 24 elements' cohesive energies, without zero-point or spin–orbit terms. In r²SCAN those are a mean of 0.36 eV (6%) off, and the differences between elements 0.51 eV (25%), of which 94% have the right sign. The three thresholds meet the marks that were set beforehand, and those differences miss theirs, of 20%. Neither check has a surface of this sort, so it's unchecked."], "members": [{"member": "Si from atom 88, with 4 bonds to F and N", "note": "SiF leaves. It probably has to squeeze past another atom.", "r²SCAN": 18.5}, {"member": "SiF(NH₂) from atom 88, with 2 bonds to N", "r²SCAN": 14.2}]}, {"quantity": "the frozen removal energy, in eV", "methods_and_checks": ["In VASP, on few k-points. The energy to take the kicked atoms far away with every atom frozen, theirs and the slab's, as single points on the r²SCAN structure. The slab and the free atoms are each neutral, and each the lowest that a few starting spins led to. The other methods start from r²SCAN's electronic states, and only rVV10 has long-range dispersion. Nothing relaxes, so it's more than a desorption energy. It can't be measured."], "members": [{"member": "Si from atom 88, with 4 bonds to F and N", "r²SCAN": 18.75, "r²SCAN+rVV10": 18.91, "PBEsol": 18.97, "RPBE": 17.2, "HSE06": 19.16}, {"member": "SiF(NH₂) from atom 88, with 2 bonds to N", "r²SCAN": 8.57, "r²SCAN+rVV10": 8.89, "PBEsol": 8.62, "RPBE": 7.21, "HSE06": 8.52}], "agreement": {"margin": 0.1, "all methods": {"on_each_member's_sign": {"agree": 2, "disagree": 0}, "on_each_pair's_order": {"agree": 1, "disagree": 0}}, "r²SCAN+rVV10 against r²SCAN": {"on_each_member's_sign": {"agree": 2, "disagree": 0}, "on_each_pair's_order": {"agree": 1, "disagree": 0}, "mean_difference": 0.24, "mean_absolute_difference_as_percent_of_the_mean_size": 1.8, "mean_absolute_difference_in_changes_between_members_as_percent_of_their_mean_size": 1.6}, "PBEsol against r²SCAN": {"on_each_member's_sign": {"agree": 2, "disagree": 0}, "on_each_pair's_order": {"agree": 1, "disagree": 0}, "mean_difference": 0.135, "mean_absolute_difference_as_percent_of_the_mean_size": 1.0, "mean_absolute_difference_in_changes_between_members_as_percent_of_their_mean_size": 1.7}, "RPBE against r²SCAN": {"on_each_member's_sign": {"agree": 2, "disagree": 0}, "on_each_pair's_order": {"agree": 1, "disagree": 0}, "mean_difference": -1.46, "mean_absolute_difference_as_percent_of_the_mean_size": 10.7, "mean_absolute_difference_in_changes_between_members_as_percent_of_their_mean_size": 1.9}, "HSE06 against r²SCAN": {"on_each_member's_sign": {"agree": 2, "disagree": 0}, "on_each_pair's_order": {"agree": 1, "disagree": 0}, "mean_difference": 0.18, "mean_absolute_difference_as_percent_of_the_mean_size": 1.7, "mean_absolute_difference_in_changes_between_members_as_percent_of_their_mean_size": 4.5}}}]}